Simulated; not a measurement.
{"formula": "BaAgBi", "space_group": "P6_3/mmc", "property": "Seebeck coefficient against doping and temperature", "of": {"carriers": "holes"}, "method": {"name": "Boltzmann equation at a constant relaxation time, on r²SCAN's bands with spin–orbit coupling and without rVV10", "program": "The DFT code and BoltzTraP2 26.3.1", "known_error": "In our tests on six undoped semimetals at 300 K, it had the wrong sign in four, and missed the measured coefficients by 9 to 177 μV/K. In later tests with the DFT code on ScAs and WSi₂, whose bands overlap by over 1 eV, it had the right signs, and missed their small coefficients by up to 7 μV/K. In our tests on 18 doped crystals with gaps under 1 eV in r²SCAN, it missed 76 measured coefficients by 24 μV/K in the median, and nine in ten by under 100. Our checks add no k-points between the lines that a note describes, so a value can occasionally be off by several times what they show, above all where many bands cross near an edge, as in a supercell."}, "notes": ["Each mass is that of one parabolic band with as many holes and the same conductivity or Seebeck coefficient. Those are of the holes alone, and count the undoped crystal's own among them.", "The values without an axis are for grains of all orientations side by side.", "While one sign of carrier conducts, the coefficient depends on how the relaxation time changes with energy, and not on its length. The second set of values has scattering in proportion to the density of states, which in doped crystals missed measurements by more, nearly always falling short, and sometimes had the wrong sign. Among undoped semimetals it had the measured sign in CoSi, NbP, NbAs, TaAs and ScAs, but on r²SCAN's bands not in Fe₂VAl.", "Doping only moves the Fermi level in the static crystal's bands, which is crude at 10²¹ per cm³. Phonon drag and polarons are left out, and whether the crystal can be so doped or so heated isn't calculated."], "caution": "Some of these results are doubtful; see the notes after them.", "structure": {"cell": {"a": 4.956, "c": 9.218}, "sites": [["Ba", "2a", 0, 0, 0], ["Ag", "2c", "1/3", "2/3", 0.25], ["Bi", "2d", "1/3", "2/3", 0.75]], "relaxed_in": "r²SCAN+rVV10", "starting_structure": "a measured one from the Crystallography Open Database"}, "values": {"net_doping_per_cm3": [1e+18, 1e+19, 1e+20, 1e+21], "seebeck_coefficient_microvolt_per_K": {"300 K": [-13, 52, 38, null], "600 K": [-43, -12, 69, null], "900 K": [-53, -37, 65, null]}, "seebeck_coefficient_with_scattering_by_density_of_states_microvolt_per_K": {"300 K": [21, 2, 17, null], "600 K": [35, 36, 31, null], "900 K": [44, 44, 37, null]}, "seebeck_coefficient_by_axis_microvolt_per_K": {"a": {"300 K": [-13, 53, 36, null], "600 K": [-44, -13, 68, null], "900 K": [-57, -41, 62, null]}, "c": {"300 K": [-12, 43, 48, null], "600 K": [-33, -4, 84, null], "900 K": [-17, -3, 86, null]}}, "conductivity_over_relaxation_time_1e18_per_ohm_m_s": {"300 K": [2.1, 2.5, 10, null], "600 K": [4.9, 4.9, 10, null], "900 K": [8.4, 8.4, 11, null]}, "conductivity_over_relaxation_time_by_axis_1e18_per_ohm_m_s": {"a": {"300 K": [2.9, 3.3, 14, null], "600 K": [6.6, 6.7, 13, null], "900 K": [11, 11, 15, null]}, "c": {"300 K": [0.71, 0.81, 3.2, null], "600 K": [1.5, 1.5, 3.2, null], "900 K": [2.5, 2.5, 3.6, null]}}, "undoped_seebeck_coefficient_microvolt_per_K": {"300 K": -22, "600 K": -47, "900 K": -55}, "undoped_seebeck_coefficient_with_scattering_by_density_of_states_microvolt_per_K": {"300 K": 24, "600 K": 35, "900 K": 44}, "undoped_seebeck_coefficient_by_axis_microvolt_per_K": {"a": {"300 K": -22, "600 K": -48, "900 K": -58}, "c": {"300 K": -20, "600 K": -36, "900 K": -19}}, "undoped_conductivity_over_relaxation_time_1e18_per_ohm_m_s": {"300 K": 2.1, "600 K": 4.9, "900 K": 8.5}, "undoped_conductivity_over_relaxation_time_by_axis_1e18_per_ohm_m_s": {"a": {"300 K": 2.9, "600 K": 6.7, "900 K": 11}, "c": {"300 K": 0.71, "600 K": 1.5, "900 K": 2.5}}, "undoped_carriers_of_each_sign_per_cm3": {"300 K": 6.4e+18, "600 K": 2.1e+19, "900 K": 4.4e+19}, "fermi_level_below_the_valence_band_top_eV": {"300 K": [0.09, 0.12, 0.29, null], "600 K": [0.12, 0.13, 0.28, null], "900 K": [0.15, 0.16, 0.27, null]}, "conductivity_mass_in_electron_masses": {"300 K": [0.13, 0.16, 0.27, null], "600 K": [0.21, 0.22, 0.29, null], "900 K": [0.26, 0.27, 0.31, null]}, "seebeck_mass_in_electron_masses": {"300 K": [0.15, 0.19, 0.27, null], "600 K": [0.24, 0.25, 0.28, null], "900 K": [0.28, 0.28, 0.3, null]}, "highest_power_factor_over_relaxation_time_1e10_W_per_m_K2_s": {"300 K": 2.3, "600 K": 4.9, "900 K": 9.4}, "doping_at_that_power_factor_per_cm3": {"300 K": 4e+19, "600 K": 1e+20, "900 K": 3e+20}, "seebeck_coefficient_at_that_power_factor_microvolt_per_K": {"300 K": 69, "600 K": 66, "900 K": 63}, "overlap_of_these_bands_eV": 0.06}, "ground_state": {"method": "r²SCAN+rVV10", "program": "dft", "energy_above_hull_meV_per_atom": 0, "magnetic_order": "none"}, "notes_on_the_results": {"notes": ["The undoped crystal's own electrons and holes change the coefficient by 10 μV/K or more up to 10¹⁹ per cm³ at 300 K, up to 10¹⁹ at 600 K and up to 10²⁰ at 900 K, and the second set's often at heavier doping and lower temperature too. Those values, of which some even have their sign reversed, hang on the overlap, and on giving electrons and holes the same relaxation time. r²SCAN can close a real gap.", "The bands have an overlap of 0.06 eV, against a gap or overlap of under 0.05 eV without spin–orbit coupling. A narrow gap or an overlap can change much with the method, and these results with it.", "Within 0.3 eV of their top, the valence bands have maxima at a point near k = (0, 0, 0.23) (2 valleys). Here k is in the reciprocal axes of the conventional cell. Valleys with a barrier of under 15 meV between them count as one. Where two bands cross, the interpolation can make the crossing look like a valley.", "The sums count the calculated bands' states within 1.2 eV of the band edges, with BoltzTraP2's limit on the Fermi function's argument (fd._FD_XMAX) set to 60. For the second set, our script finds the mean squared velocity at each energy in bins of 0.005 meV, on up to eight randomly shifted k-meshes.", "BoltzTraP2 interpolated the bands from 432 k-points that symmetry leaves distinct, and misses further points near the edges by about 3 meV. The crystal's lattice planes lie up to 9.2 Å apart, so each k-point near a band edge was put on a line of 16 across the zone, at right angles to those planes. As a check, the sums were repeated with lines of half as many, and with a Fourier series that is smoother from one line to the next, and on a coarser mesh of the interpolated bands, each time with other random shifts. That changes the given tables of Seebeck coefficients and conductivities by 3% or less, with a coefficient's size taken as at least 86 μV/K and at most 500.", "If the real crystal has a gap, even HSE06 may leave it too narrow or closed, since the structure was relaxed without one, which can move the bonds that set it.", "The undoped values hang on the overlap, and the coefficient above all on the assumption that electrons and holes have the same relaxation time. At 300, 600 and 900 K the two sets disagree even in its sign, so the bands alone don't settle it.", "A null Seebeck coefficient at one doping is where the Fermi level would lie over 0.5 eV beyond the overlap, which wasn't calculated.", "The highest power factor is sought among the dopings of 10¹⁷ to 10²¹ per cm³ that give the coefficient the carriers' own sign, and leave the Fermi level within 0.5 eV of the overlap. At 300, 600 and 900 K its coefficient is under 100 μV/K in size, so the carriers' own conduction of heat would leave a poor thermoelectric.", "The remaining notes are on the crystal's structure and ground state.", "The ground state's bands, in r²SCAN+rVV10, touch or overlap only slightly, and that functional can close a real gap."]}, "run_times": {"this_property": ["r²SCAN single point, 2 runs (6 atoms): 7 s (75 k-points) and 15 s (600 k-points) on 4 vCPUs (AMD EPYC).", "r²SCAN single point with band energies, 3 runs (6 atoms, 320 k-points): from 10 s (bands at 9 k-points) to 17 s (bands at 108 k-points) on 4 vCPUs (AMD EPYC), summing to 38 s.", "r²SCAN single point with band energies (6 atoms, 320 k-points, bands at 308 k-points): 9 s on 16 vCPUs (AMD EPYC).", "r²SCAN+SOC single point with band energies, 4 runs (6 atoms, 405 k-points): from 11 s (bands at 30 k-points) to 23 s (bands at 72 k-points) on 16 vCPUs (AMD EPYC), summing to 65 s.", "r²SCAN+SOC single point with band energies (6 atoms, 405 k-points, bands at 240 k-points): 4.2 min on 4 vCPUs (Intel Xeon).", "BoltzTraP2, band interpolation and Boltzmann transport, 4 runs (6 atoms, 7 bands): from 22 s to 59 s (both of those: 432 irreducible k-points) on 4 vCPUs (AMD EPYC), summing to 2.6 min.", "BoltzTraP2, band interpolation and search for valleys (6 atoms, 7 bands, 198 irreducible k-points): 7 s on 4 vCPUs (AMD EPYC).", "Together these used 51 vCPU-minutes."]}}